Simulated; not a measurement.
{"title": "The residual resistivity of Al (fcc) with Mo on sites of Al, 12.0 for each 100 of all its sites", "composition, at.%": {"Al": 88.0, "Mo": 12.0}, "the perfect crystal": "Al (fcc), Fm-3m (225)", "series": ["The residual resistivity of Al (fcc) with Mo on sites of Al", "The residual resistivity of Al (fcc) with defects, about 12 for each 100 of all the crystal's sites", "The residual resistivity of metals with Mo on sites of the host, about 12 for each 100 of all the crystal's sites"], "method": "The Kubo–Greenwood formula, summed by our own script on the levels and velocities of plane-wave PAW DFT in VASP 6.6.1, in r²SCAN, PBEsol and LDA, all on structures that PBEsol relaxed at 400 eV on 2×2×2 k-points. Each method has one self-consistent run on each cell, on 8 other inequivalent k-points, at 400 eV, with a Gaussian smearing of 0.1 eV and the PBE PAW datasets Al and Mo. The runs have no spin, and no moments were tried. A periodic cell conducts perfectly by itself, so each one's conductivity, as a mean over directions, was summed with an added scattering rate η of 0.1 to 0.5 eV (a Lorentzian's half width), and fitted to 1/(ρ + aη) + cη. The result is the cells' mean ρ, and the extrapolation is our own. The atoms are at rest, so it leaves out phonons, as well as grain boundaries, surfaces, spin–orbit coupling and localisation beyond the cell.", "structures found by": "Three supercells of different shapes each had 208 Al sites. In each, 25 random Al atoms were replaced by Mo. Each cell was shaken and relaxed on the learned potential PET-MAD, and PBEsol then relaxed its atoms and its cell. The disorder is frozen in, and wasn't annealed. We didn't calculate whether the crystal would hold so much, or would hold it in this form, so a real film may instead have other defects, clusters or a second phase.", "our tests": "We compared about 680 of our results with about 3 defects for each 100 sites, in PBEsol, with the dilute limit by another method and program, which they needn't match exactly. In hosts with ample carriers, about 530 defects with no spin gave a median of 0.99 times that limit, with four fifths between 0.78 and 1.22 times, and all between 0.3 and 2.5. Another 70 weak scatterers, whose limit is under 5 µΩ·cm, gave 0.8 to 2.3 times, and 34 that were run with spin 0.2 to 1.9. In semimetals and other hosts with few carriers, 46 gave 0.1 to 3.3 times. That leaves out the cases that we call unresolved and ten whose guests lay in another place, and no larger amount was compared. The functionals share these errors, so their spread is no bound on them.", "lab check": "This method narrowly passed its lab check on crystals. r²SCAN (or PBEsol, for three with moments) was off by a factor of 1.32 on average, where our limit for passing is 1.35, against the measured residual resistivities of 21 crystals with 2 to 26% of vacancies or solutes. It gave 0.6 to 1.3 times the measured value, but 3.5 times for one nitride whose perfect crystal is unstable. It put in the right order all ten pairs that differ only in amount, and whose measured values differ by over 20%. None had interstitials or exchanged atoms, and none was of NiAl, TiN, Ru, Mo, Rh or Ir.", "results": {"r²SCAN": {"the residual resistivity, in µΩ·cm": 99.9, "the same from each cell alone, µΩ·cm": [102, 100, 96.9], "the same from η of 0.2 to 0.6 eV, µΩ·cm": 100, "the same for the perfect crystal, which should give zero, µΩ·cm": 0.0, "states at the Fermi level, per eV and atom": 0.42, "the perfect crystal's states there": 0.41}, "PBEsol": {"the residual resistivity, in µΩ·cm": 97.3, "the same from each cell alone, µΩ·cm": [99.1, 97.0, 95.9], "the same from η of 0.2 to 0.6 eV, µΩ·cm": 97.2, "the same for the perfect crystal, which should give zero, µΩ·cm": 0.1, "states at the Fermi level, per eV and atom": 0.44, "the perfect crystal's states there": 0.43}, "LDA": {"the residual resistivity, in µΩ·cm": 96.9, "the same from each cell alone, µΩ·cm": [98.7, 96.4, 95.7], "the same from η of 0.2 to 0.6 eV, µΩ·cm": 96.8, "the same for the perfect crystal, which should give zero, µΩ·cm": 0.1, "states at the Fermi level, per eV and atom": 0.44, "the perfect crystal's states there": 0.42}}, "the methods' range, as % of their mean": 3, "the resistivity over the number of defects for each 100 of all the sites, µΩ·cm": {"r²SCAN": 8.3, "PBEsol": 8.1, "LDA": 8.1}, "each element's rough share of the states at the Fermi level within the atoms' spheres, in r²SCAN, %": {"Al": 33, "Mo": 67}, "the relaxed cells, in PBEsol": {"density, g/cm³": 3.73, "the perfect crystal's density, g/cm³": 2.76, "swelling over the perfect crystal with as many sites, % by volume (unsure by 0.5 points or more)": -3.2, "the largest principal strain of any cell against the perfect crystal, at equal volumes, % (unsure by up to 2 points)": 0.8, "rms move of the atoms from their sites, Å": 0.12, "shortest and typical distance from an atom of the first element to the nearest of the second, Å": {"Mo–Mo": [2.58, 3.08], "Mo–Al": [2.62, 2.69], "Al–Al": [2.63, 2.73]}}, "the first cell": {"vectors, Å": [[4.014, -9.945, 9.925], [3.936, -7.969, -11.892], [13.921, 5.969, 0.053]], "atoms, Å": [["Al", 17.84, -3.97, -9.89], ["Al", 17.97, -5.93, -7.88], ["Al", 17.86, -7.87, -5.91], ["Al", 15.99, -11.91, -3.97], ["Al", 17.94, -10.03, -3.89], ["Al", 19.89, -8.0, -3.78], ["Al", 17.81, -11.9, -1.79], ["Al", 12.02, -5.93, -9.97], ["Al", 13.82, -3.9, -9.9], ["Al", 15.84, -1.99, -9.81], ["Al", 9.91, -9.95, -7.9], ["Al", 11.96, -7.99, -7.92], ["Al", 13.86, -5.88, -7.92], ["Al", 15.93, -3.95, -7.83], ["Al", 9.88, -11.89, -5.94], ["Al", 11.94, -9.93, -5.86], ["Al", 13.91, -7.9, -5.89], ["Al", 15.88, -5.91, -5.97], ["Al", 18.16, -4.0, -5.93], ["Al", 9.85, -13.98, -3.98], ["Al", 11.94, -12.01, -3.83], ["Al", 14.01, -9.97, -3.87], ["Al", 15.93, -7.9, -3.94], ["Al", 17.95, -5.94, -3.87], ["Al", 9.97, -15.91, -1.88], ["Al", 11.86, -13.94, -1.8], ["Al", 14.02, -12.07, -1.85], ["Al", 15.87, -10.04, -1.84], ["Al", 17.84, -8.02, -1.93], ["Al", 17.83, -10.01, 0.1], ["Al", 19.8, -8.05, -0.04], ["Al", 5.99, -8.02, -9.99], ["Al", 10.03, -4.05, -9.94], ["Al", 7.85, -7.95, -8.02], ["Al", 9.93, -5.98, -8.04], ["Al", 13.83, -2.0, -7.86], ["Al", 15.86, 0.05, -7.81], ["Al", 7.66, -9.93, -6.08], ["Al", 9.9, -8.0, -5.97], ["Al", 11.87, -5.97, -5.95], ["Al", 13.82, -3.99, -5.9], ["Al", 15.89, -2.06, -5.89], ["Al", 7.89, -11.91, -3.92], ["Al", 9.86, -10.0, -3.93], ["Al", 11.94, -7.99, -3.86], ["Al", 13.91, -5.92, -3.87], ["Al", 15.98, -3.99, -3.91], ["Al", 7.9, -14.07, -1.92], ["Al", 9.83, -11.99, -1.89], ["Al", 11.97, -10.02, -1.89], ["Al", 14.0, -7.94, -1.95], ["Al", 17.89, -3.94, -1.91], ["Al", 7.86, -15.92, 0.02], ["Al", 11.82, -11.95, 0.07], ["Al", 13.96, -10.0, 0.06], ["Al", 15.88, -7.94, 0.04], ["Al", 17.88, -6.02, -0.01], ["Al", 13.88, -11.97, 2.04], ["Al", 15.83, -9.99, 2.14], ["Al", 17.89, -8.01, 2.1], ["Al", 4.02, -7.96, -7.9], ["Al", 6.01, -5.98, -8.09], ["Al", 7.86, -4.07, -8.11], ["Al", 7.95, -5.99, -5.96], ["Al", 9.85, -4.07, -6.02], ["Al", 11.78, -2.05, -5.87], ["Al", 13.94, -0.01, -5.88], ["Al", 6.03, -9.96, -3.94], ["Al", 7.89, -7.99, -3.95], ["Al", 9.91, -5.98, -3.89], ["Al", 11.87, -4.0, -3.81], ["Al", 13.9, -2.0, -3.88], ["Al", 15.91, -0.01, -3.93], ["Al", 6.05, -11.84, -1.9], ["Al", 9.91, -8.07, -1.98], ["Al", 11.84, -5.97, -1.92], ["Al", 14.04, -3.97, -1.93], ["Al", 16.04, -1.92, -1.91], ["Al", 7.94, -11.95, 0.0], ["Al", 9.87, -9.95, 0.02], ["Al", 11.94, -8.0, 0.0], ["Al", 13.98, -5.95, -0.04], ["Al", 16.01, -3.99, -0.03], ["Al", 7.91, -13.94, 1.99], ["Al", 9.89, -11.97, 2.01], ["Al", 11.96, -9.94, 2.11], ["Al", 13.9, -7.97, 2.11], ["Al", 15.93, -5.98, 2.08], ["Al", 17.94, -4.0, 1.93], ["Al", 15.8, -7.99, 4.06], ["Al", 17.95, -6.0, 4.07], ["Al", 3.98, -5.94, -5.93], ["Al", 6.06, -4.01, -5.95], ["Al", 7.93, -1.98, -5.92], ["Al", 4.05, -7.97, -4.05], ["Al", 7.93, -4.02, -3.92], ["Al", 9.83, -2.04, -3.88], ["Al", 11.88, -0.04, -3.94], ["Al", 13.91, 1.9, -3.93], ["Al", 5.99, -7.96, -1.97], ["Al", 7.83, -5.86, -2.0], ["Al", 11.81, -1.99, -1.92], ["Al", 13.94, 0.02, -1.86], ["Al", 5.99, -9.87, -0.06], ["Al", 7.97, -7.97, -0.06], ["Al", 9.88, -5.98, -0.05], ["Al", 11.88, -4.0, -0.05], ["Al", 13.92, -1.99, -0.04], ["Al", 16.01, -0.01, 0.04], ["Al", 5.96, -11.95, 2.03], ["Al", 7.97, -9.91, 2.08], ["Al", 9.98, -7.99, 2.04], ["Al", 11.92, -6.01, 2.0], ["Al", 13.94, -3.99, 1.93], ["Al", 15.98, -2.02, 1.98], ["Al", 7.98, -11.98, 4.05], ["Al", 9.98, -9.86, 4.12], ["Al", 11.94, -7.95, 4.24], ["Al", 13.88, -5.88, 4.07], ["Al", 15.98, -3.99, 3.98], ["Al", 13.91, -7.93, 6.03], ["Al", 15.93, -5.97, 5.93], ["Al", 4.06, -4.07, -3.99], ["Al", 5.99, -2.02, -3.95], ["Al", 7.91, -0.03, -3.82], ["Al", 4.12, -5.97, -2.01], ["Al", 11.86, 2.03, -1.95], ["Al", 13.8, 4.05, -1.94], ["Al", 5.95, -5.92, -0.01], ["Al", 7.99, -3.91, 0.0], ["Al", 11.8, -0.03, -0.04], ["Al", 13.8, 2.1, 0.01], ["Al", 5.94, -7.97, 1.97], ["Al", 7.98, -6.01, 2.01], ["Al", 9.99, -4.01, 2.06], ["Al", 11.97, -2.01, 2.01], ["Al", 13.94, 0.03, 1.95], ["Al", 5.92, -9.9, 4.04], ["Al", 8.0, -7.93, 4.11], ["Al", 10.06, -6.04, 4.17], ["Al", 11.99, -3.97, 4.11], ["Al", 14.0, -1.99, 4.01], ["Al", 15.93, -0.02, 4.02], ["Al", 5.89, -11.95, 5.95], ["Al", 8.0, -9.9, 6.02], ["Al", 15.97, -2.01, 5.98], ["Al", 12.03, -7.92, 7.91], ["Al", 14.03, -5.8, 7.9], ["Al", 15.92, -3.96, 8.0], ["Al", 1.94, -3.96, -1.96], ["Al", 3.96, -1.99, -2.05], ["Al", 6.02, 0.01, -1.96], ["Al", 4.01, -3.91, -0.04], ["Al", 5.99, -1.98, -0.01], ["Al", 8.1, -0.17, -0.14], ["Al", 9.93, 2.06, -0.12], ["Al", 4.01, -5.96, 1.98], ["Al", 6.01, -3.98, 2.05], ["Al", 8.04, -2.03, 2.0], ["Al", 9.97, -0.02, 1.98], ["Al", 11.84, 2.08, 1.93], ["Al", 3.97, -8.0, 4.03], ["Al", 5.95, -5.99, 4.04], ["Al", 8.05, -4.02, 4.05], ["Al", 10.03, -1.99, 4.11], ["Al", 11.98, 0.05, 3.99], ["Al", 5.84, -7.99, 5.99], ["Al", 7.97, -5.98, 6.01], ["Al", 10.0, -3.97, 6.07], ["Al", 12.08, -1.97, 6.02], ["Al", 5.9, -9.92, 7.9], ["Al", 7.93, -7.91, 7.94], ["Al", 10.07, -5.99, 7.98], ["Al", 2.01, -1.94, -0.1], ["Al", 4.05, 0.0, 0.0], ["Al", 6.15, 2.03, 0.02], ["Al", 1.98, -3.94, 1.89], ["Al", 4.0, -2.05, 2.02], ["Al", 6.04, -0.01, 1.95], ["Al", 3.84, -3.95, 4.02], ["Al", 3.96, -5.92, 5.98], ["Al", 3.89, -8.04, 7.98], ["Al", 21.81, -11.92, -1.86], ["Mo", 16.05, -13.88, -2.15], ["Mo", 19.79, -10.08, -1.9], ["Mo", 15.86, -11.98, 0.23], ["Mo", 8.06, -6.04, -10.03], ["Mo", 5.91, -9.95, -8.12], ["Mo", 11.88, -3.96, -7.88], ["Mo", 5.94, -12.13, -5.84], ["Mo", 15.94, -5.99, -2.01], ["Mo", 9.77, -13.93, 0.03], ["Mo", 5.97, -7.79, -5.96], ["Mo", 8.0, -9.96, -1.97], ["Mo", 13.88, -9.99, 4.17], ["Mo", 6.0, -6.02, -4.06], ["Mo", 9.92, -4.01, -1.96], ["Mo", 17.79, -4.03, 6.01], ["Mo", 2.01, -3.99, -5.88], ["Mo", 5.92, -3.85, -1.95], ["Mo", 7.83, -2.13, -2.0], ["Mo", 9.98, 0.04, -2.09], ["Mo", 4.01, -7.91, 0.03], ["Mo", 10.02, -2.07, 0.16], ["Mo", 9.88, -7.96, 6.11], ["Mo", 12.02, -5.85, 6.1], ["Mo", 14.13, -3.89, 5.93], ["Mo", 11.82, 4.14, 0.07]]}, "run_times": ["relaxations with the learned potential PET-MAD, and not DFT, 4 runs (208 atoms): 40 to 53 s each on 4 vCPUs (AMD EPYC, Intel Xeon).", "PBEsol relaxation, in VASP, 4 runs (208 atoms): 243 to 2,483 s each on 32 vCPUs (AMD EPYC, Intel Xeon).", "r²SCAN single point with optical matrix elements, in VASP, 6 runs (208 atoms): 614 to 1,609 s each on 32 vCPUs (AMD EPYC).", "PBEsol single point with optical matrix elements, in VASP, 6 runs (208 atoms): 307 to 1,277 s each on 32 vCPUs (AMD EPYC, Intel Xeon).", "LDA single point with optical matrix elements, in VASP, 6 runs (208 atoms): 200 to 1,484 s each on 32 vCPUs (AMD EPYC)."]}